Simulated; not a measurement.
{"formula": "MgVRh", "space_group": "I4/mmm", "property": "optical response and colour of a metal", "method": {"name": "r²SCAN", "program": "dft", "known_error": "In our tests on 21 metals, its reflectance near 633 nm missed the measured one by 4 percentage points in the median, but by 19 to 28 in copper, TiN and AuAl₂, and in an earlier test by 38 in VN."}, "notes": ["The spectrum is that of independent particles, without local fields or spin–orbit coupling. The free electrons' damping isn't calculated, but taken as 0.1 eV. The transitions between bands are smeared by 0.1 eV, and their lifetimes, which would smooth peaks and dips, are left out.", "A reflectance is a flat surface's at normal incidence, and the colour is that of its mirror reflection in daylight. They and ε are means over polarisations. The film is free-standing and has that mean ε, and the sunlight is AM1.5G. The sphere is far smaller than the wavelength, and a value for a range is a mean over photon energy.", "The lowest plasmon is taken as the first energy at which ε₁ rises through zero with an ε₂ under 2, or under 5 if that zero is sharp. The strongest peak of energy loss can lie far higher. Over 8 eV ε₁ often grazes zero, so the plasmon can be many eV wide, and another zero could have counted. Its energy hasn't been tested against measurement."], "caution": "The crystal's structure or ground state is in some doubt; see the notes after the results.", "structure": {"cell": {"a": 2.948, "c": 22.737}, "sites": [["Mg", "4e", 0, 0, 0.0727], ["V", "4e", 0, 0, 0.2149], ["Rh", "4e", 0, 0, 0.3479]], "relaxed_in": "r²SCAN", "starting_structure": "a calculated one from the Alexandria database"}, "values": {"unscreened_plasma_energy_of_free_electrons_eV": 2.97, "least_unscreened_plasma_energy_over_polarisations_eV": 1.67, "polarisation_of_plasmon_and_onset": "across c", "lowest_plasmon_eV": 10.91, "interband_onset_eV": null, "reflectance_percent": {"450 nm": 61, "550 nm": 60, "633 nm": 63, "650 nm": 63}, "permittivity_at_633_nm": {"ε1": -2.7, "ε2": 33}, "interband_ε2": {"0.5 eV": 30, "0.75 eV": 34, "1 eV": 41, "1.25 eV": 47, "1.5 eV": 44, "2 eV": 31, "3 eV": 20, "5 eV": 7.6}, "plasmonic_quality_−ε1/ε2_at_633_nm": 0.08, "colour_CIELAB": {"L*": 82, "a*": 1, "b*": 0, "C*": 1}, "sunlight_absorbed_by_an_opaque_piece_percent": 38, "daylight_through_a_10_nm_film_percent": 15, "width_of_hyperbolic_range_eV": 0.0, "absorption_of_a_small_sphere_in_water_um2_per_um3": {"400 to 700 nm": 11, "700 to 1350 nm": 2.9}, "mean_interband_ε2_from_800_to_2500_nm": 40}, "ground_state": {"method": "r²SCAN", "program": "dft", "energy_above_hull_meV_per_atom": 55, "magnetic_order": "none"}, "notes_on_the_results": {"notes": ["The free electrons' plasma energy is 2.97 eV (3.4 across c and 1.7 along c). The plasmon is given for light polarised across c, where the crystal conducts best. That polarisation's ε₁ first rises through zero at 0.54 eV, but with an ε₂ of 30 that is too damped to count as a plasmon. The lowest zero that is sharp, or has little loss, is the plasmon at 10.91 eV.", "Up to 8 eV, the mean ε₂ of the transitions between bands has a local peak of 49 at 1.3 eV. For light polarised across c, the ε₂ of the transitions between bands is already over 1 at 0.3 eV, the lowest energy that is looked at, so no onset is given. A clear window, in which it stays under 1 just above the plasmon, is looked for only where the plasmon lies under 5 eV.", "At 633 nm, depending on the polarisation, it reflects 63% across c and 61% along c, a contrast of 2 points.", "The absorption of a small sphere of it in water has no strong, clear peak between 0.5 and 5 eV, but rises to 69 μm² per μm³ by 5 eV. The sphere's plasmon needs ε₁ near −3.5 and a small ε₂.", "From 1.44 eV to 1.89 eV, ε₁ is negative for one polarisation and positive for another, and that is the widest of several such stretches. But to count as hyperbolic it has to be larger in size than ε₂ in both, and no such range is 0.05 eV wide. Within that stretch it comes nearest at 1.62 eV, where ε is 7.8 + 39i across c and −8.0 + 41i along c.", "The remaining notes are on the crystal's structure and ground state.", "Another structure of this formula, one built by analogy with a form of LiVRh, in space group P4/nmm, lies 54 meV per atom below the crystal."]}, "run_times": {"this_property": ["r²SCAN single point with independent-particle optics (6 atoms, 675 k-points, 93 bands, k·p interpolation between the k-points): 57 s on 4 vCPUs (Intel Xeon)."]}}